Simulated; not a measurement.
{"series": "Films of TiRh3 (space group Pm-3m) with diffuse faces", "what_changes": "the face and the current's direction", "about": "These values are gathered from the members' own records, and the series may have further members that aren't given here. A pair of members is compared in the methods that have both. The methods disagree on it if two put it in opposite orders, each by more than any stated margin, and it's otherwise too close to tell if one is within that margin. Signs are counted likewise. A percentage is null where the mean size is within the margin. Agreement between methods doesn't show that they're right.", "quantities": [{"quantity": "the resistivity at 10 nm and 295 K, in µΩ cm", "methods_and_checks": ["Plane-wave PAW DFT, on perfect crystals, each at its functional's own 0 K lattice. Each film or square line is a flawless single crystal at 295 K, with the bulk's bands, and with walls that are assumed to scatter every electron diffusely. Grain boundaries, liners, surface states and confinement are left out, so the narrowest widths only show that model's limit. It's solved in the relaxation-time approximation, in which each state takes the transport time of the nearest patch of the Fermi surface in the bulk's full Boltzmann solution for scattering by phonons. A mean is over 192 evenly spread orientations, as for long grains in series. This model passed its lab check on elemental metals' films. With diffuse faces the main method differed from 16 measured rises in resistivity of thin single-crystal films, of 6 elemental metals and nearly all from one laboratory, by 39% on average (12 too low), where our limit for passing is 50%, and gave about half of the one magnet's. It differed from 12 less certain values by a factor of 1.5 on average. An earlier study of this model missed a stricter limit on more films. Lines are unchecked. No compound has a firm check. The indices count a conventional cell whose a, b and c are 3.82, 3.82 and 3.82 Å."], "members": [{"member": "(001), with the current along [100]", "r²SCAN": 15.5, "PBEsol": 14.7, "RPBE": 17.5, "r²SCAN with spin–orbit coupling": 15.9}, {"member": "(001), with the current at right angles to [100]", "r²SCAN": 15.5, "PBEsol": 14.7, "RPBE": 17.5, "r²SCAN with spin–orbit coupling": 15.9}, {"member": "(110), with the current along [001]", "r²SCAN": 15.3, "PBEsol": 14.6, "RPBE": 17.3, "r²SCAN with spin–orbit coupling": 15.7}, {"member": "(110), with the current at right angles to [001]", "r²SCAN": 15.6, "PBEsol": 14.6, "RPBE": 17.4, "r²SCAN with spin–orbit coupling": 15.9}, {"member": "(111), with the current along [10-1]", "r²SCAN": 15.8, "PBEsol": 14.8, "RPBE": 17.6, "r²SCAN with spin–orbit coupling": 16.1}, {"member": "(111), with the current at right angles to [10-1]", "r²SCAN": 15.8, "PBEsol": 14.8, "RPBE": 17.6, "r²SCAN with spin–orbit coupling": 16.1}], "agreement": {"margin": 0.2, "all methods": {"on_each_member's_sign": {"agree": 6, "disagree": 0}, "on_each_pair's_order": {"agree": 0, "disagree": 0, "too_close_to_tell": 15}}, "PBEsol against r²SCAN": {"on_each_member's_sign": {"agree": 6, "disagree": 0}, "on_each_pair's_order": {"agree": 0, "disagree": 0, "too_close_to_tell": 15}, "mean_difference": -0.883, "mean_absolute_difference_as_percent_of_the_mean_size": 5.7, "mean_absolute_difference_in_changes_between_members_as_percent_of_their_mean_size": 65.7}, "RPBE against r²SCAN": {"on_each_member's_sign": {"agree": 6, "disagree": 0}, "on_each_pair's_order": {"agree": 2, "disagree": 0, "too_close_to_tell": 13}, "mean_difference": 1.9, "mean_absolute_difference_as_percent_of_the_mean_size": 12.2, "mean_absolute_difference_in_changes_between_members_as_percent_of_their_mean_size": 51.4}, "r²SCAN with spin–orbit coupling against r²SCAN": {"on_each_member's_sign": {"agree": 6, "disagree": 0}, "on_each_pair's_order": {"agree": 2, "disagree": 0, "too_close_to_tell": 13}, "mean_difference": 0.35, "mean_absolute_difference_as_percent_of_the_mean_size": 2.2, "mean_absolute_difference_in_changes_between_members_as_percent_of_their_mean_size": 25.7}}}]}